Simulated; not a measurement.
{"conductor": "Ru (hcp)", "boundary": "(10-13)[1-210] symmetric tilt boundary", "disorientation_deg": 62, "guest": "Cl", "series": ["The resistance that guests add to the (10-13)[1-210] symmetric tilt boundary of Ru (hcp)", "The resistance that Cl adds to conductors' grain boundaries"], "method": "Landauer transmission at zero bias between two semi-infinite perfect crystals, from plane-wave PAW DFT in our DFT code, in r²SCAN, PBEsol and LAK (the meta-GGA of Lebeda, Aschebrock and Kümmel), all on one structure. The junction's potential comes from a slab of 78 atoms, with about 15 Å or more of each crystal, k-points that span 38 Å or more, a Gaussian smearing of 0.1 eV and no search for lower electronic states. Each crystal's potential comes from a bulk run of its own. The plane waves fade out smoothly around 450 eV in r²SCAN, 390 eV in PBEsol and 570 eV in LAK. The conductance per area, G, is averaged over the electrons' energies at 300 K, with the atoms at rest, and is summed over 955 inequivalent k-points in r²SCAN, which the program refined. With G₁ and G₂ the perfect crystals' ballistic conductances, the specific resistance is 1/G − (1/G₁ + 1/G₂)/2, a formula that takes the arriving electrons' directions to be randomised. 1 fΩ m² is 10⁻¹⁵ Ω m². Those sizes and methods are of the cell with 4.5 guests per nm². The clean boundary has the same cutoffs, in its own repeat.", "structure_found_by": "The clean boundary is flat, ordered and at 0 K. 1,768 trials on interatomic potentials, ranked by the learned potential PET-MAD, proposed its forms. r²SCAN relaxed the best in a periodic bicrystal, whose boundaries are about 13 Å apart, and this is the lowest that ended soundly, or the simplest that ties with it. It was then set between two perfect crystals at r²SCAN's lattice, which were held at the offset of that bicrystal's grains, and r²SCAN relaxed the 18 Å between them again, in a slab with about 7 Å or more of each. At 1.5 guests per nm², a learned potential proposed the guest's sites, r²SCAN relaxed 7 of them, and the lowest sound one was taken. Each denser cell starts from that site in a smaller repeat, with no new search, so it needn't be the lowest form at its coverage, and whether it would form wasn't calculated. Every cell was relaxed as a bicrystal with guests at one of its two boundaries, whose grains could part and slide, and then between perfect crystals as the clean one was. The guests are an ordered array, and not a random one. The dilute guest had no moment over 0.1 μB, so no cell has spin.", "tests": "On 15 ordered grain boundaries in 11 conductors, 25 Å of each crystal in the slab changed the resistance by at most 0.5%. Relaxing a region about 10 Å thicker around each of those boundaries changed its resistance by at most 2%. As a second code, SIESTA with TBtrans repeated 200 of our smaller ordered boundaries in PBEsol, on the same structures and by the same formula. Of those, 95 had a guest, and 183 were drawn at random. It gave no result on 2 more. Our DFT code's whole resistance differed from SIESTA's by a median 1.3%, and by at most 20%. In seven null tests, in which the guest was the host's own atom in a shaken supercell, the resistance came within 1.5% of the clean boundary's, and our margin for a real change is twice that. Without the refined run, what the guests add in the main method moved by a median 0.2% of the clean boundary's resistance, and by at most 3%, in 51 cells of 19 cases. A null test at copper's coherent twin was then 3.6% off, so without that run the margin is 7% at a boundary that reflects under a tenth.", "lab_check": "We found no usable measurement of what a known amount of an impurity adds to a boundary's resistance. On elemental metals' clean boundaries this method missed its lab check, as in earlier studies, since real polycrystals resisted up to several times as much.", "the_dilute_site": {"about": "In r²SCAN, PBEsol and RPBE, on r²SCAN's structures, scaled to each method's lattice, at a fixed length and at 0 K. A negative energy favours the boundary over the guest's lowest site in the bulk. In 20 tests, twice the area moved such an energy by about 0.04 eV on average (3 to 6% of the mean size), and by 0.2 eV at most. The lab check above isn't of these energies.", "sort": "in place of Ru", "distance_from_the_boundary's_plane_A": 1.07, "segregation_energy_eV": {"r²SCAN": -1.41, "PBEsol": -1.33, "RPBE": -1.25}}, "by_coverage": [{"guests_per_nm2": 1.5, "guests'_spacing_along_their_rows_and_between_those_A": [8.1, 8.2], "doubts": ["Some of these results are doubtful; see the notes after them."], "results": {"r²SCAN": {"specific_resistance_fOhm_m2": 0.418, "conductance_per_fOhm_m2": 1.015, "perfect_crystal's_ballistic_conductance_per_fOhm_m2": 1.76, "percent_of_channels_reflected": 42.4, "program's_estimate_of_the_k_sum's_error_in_the_conductance_percent": 0.9}, "PBEsol": {"specific_resistance_fOhm_m2": 0.421, "conductance_per_fOhm_m2": 1.009, "perfect_crystal's_ballistic_conductance_per_fOhm_m2": 1.75, "percent_of_channels_reflected": 42.5, "program's_estimate_of_the_k_sum's_error_in_the_conductance_percent": 0.8}, "LAK": {"specific_resistance_fOhm_m2": 0.418, "conductance_per_fOhm_m2": 1.019, "perfect_crystal's_ballistic_conductance_per_fOhm_m2": 1.77, "percent_of_channels_reflected": 42.6, "program's_estimate_of_the_k_sum's_error_in_the_conductance_percent": 0.8}}, "clean_boundary's_specific_resistance_fOhm_m2": {"r²SCAN": 0.319, "PBEsol": 0.32, "LAK": 0.319}, "added_resistance_fOhm_m2": {"r²SCAN": 0.099, "PBEsol": 0.101, "LAK": 0.099}, "added_as_percent_of_the_clean": {"r²SCAN": 31, "PBEsol": 32, "LAK": 31}, "agreement": "All 3 methods with a value have it raise the resistance, by 31% to 32%.", "in_r²SCAN": {"guest's_neighbours_within_1.25_times_its_shortest_bonds_A": {"Ru": [2.35, 2.38, 2.43, 2.43, 2.81, 2.85, 2.86]}, "widening_over_the_clean_boundary_A": 0.01, "grains'_slide_from_the_start_A": 0.02, "largest_change_in_a_distance_under_3.5_A_from_the_start_A": 0.01, "guest's_Bader_charge_e": -0.53}, "notes_on_the_results": {"doubts": ["In r²SCAN and PBEsol and LAK this cell or the clean one lacks the second, refined self-consistent run, so their difference is less sure.", "In the transmission's longer slab r²SCAN leaves a force of 0.17 eV/Å on a relaxed atom."]}}, {"guests_per_nm2": 2.25, "guests'_spacing_along_their_rows_and_between_those_A": [5.4, 8.2], "doubts": ["Some of these results are doubtful; see the notes after them."], "results": {"r²SCAN": {"specific_resistance_fOhm_m2": 0.48, "conductance_per_fOhm_m2": 0.9536, "perfect_crystal's_ballistic_conductance_per_fOhm_m2": 1.76, "percent_of_channels_reflected": 45.7, "program's_estimate_of_the_k_sum's_error_in_the_conductance_percent": 0.9}, "PBEsol": {"specific_resistance_fOhm_m2": 0.48, "conductance_per_fOhm_m2": 0.9496, "perfect_crystal's_ballistic_conductance_per_fOhm_m2": 1.75, "percent_of_channels_reflected": 45.6, "program's_estimate_of_the_k_sum's_error_in_the_conductance_percent": 0.9}, "LAK": {"specific_resistance_fOhm_m2": 0.482, "conductance_per_fOhm_m2": 0.9538, "perfect_crystal's_ballistic_conductance_per_fOhm_m2": 1.76, "percent_of_channels_reflected": 45.9, "program's_estimate_of_the_k_sum's_error_in_the_conductance_percent": 0.9}}, "clean_boundary's_specific_resistance_fOhm_m2": {"r²SCAN": 0.319, "PBEsol": 0.32, "LAK": 0.319}, "added_resistance_fOhm_m2": {"r²SCAN": 0.161, "PBEsol": 0.16, "LAK": 0.163}, "added_as_percent_of_the_clean": {"r²SCAN": 51, "PBEsol": 50, "LAK": 51}, "agreement": "All 3 methods with a value have it raise the resistance, by 50% to 51%.", "in_r²SCAN": {"guest's_neighbours_within_1.25_times_its_shortest_bonds_A": {"Ru": [2.34, 2.37, 2.38, 2.4, 2.79, 2.8, 2.82]}, "widening_over_the_clean_boundary_A": 0.01, "grains'_slide_from_the_start_A": 0.05, "largest_change_in_a_distance_under_3.5_A_from_the_start_A": 0.18, "guest's_Bader_charge_e": -0.52}, "notes_on_the_results": {"doubts": ["In r²SCAN and PBEsol and LAK this cell or the clean one lacks the second, refined self-consistent run, so their difference is less sure.", "In the transmission's longer slab r²SCAN leaves a force of 0.16 eV/Å on a relaxed atom."]}}, {"guests_per_nm2": 4.5, "guests'_spacing_along_their_rows_and_between_those_A": [2.7, 8.2], "doubts": ["Some of these results are doubtful; see the notes after them."], "results": {"r²SCAN": {"specific_resistance_fOhm_m2": 0.607, "conductance_per_fOhm_m2": 0.8509, "perfect_crystal's_ballistic_conductance_per_fOhm_m2": 1.76, "percent_of_channels_reflected": 51.7, "program's_estimate_of_the_k_sum's_error_in_the_conductance_percent": 0.8}, "PBEsol": {"specific_resistance_fOhm_m2": 0.617, "conductance_per_fOhm_m2": 0.8411, "perfect_crystal's_ballistic_conductance_per_fOhm_m2": 1.75, "percent_of_channels_reflected": 51.9, "program's_estimate_of_the_k_sum's_error_in_the_conductance_percent": 0.7}, "LAK": {"specific_resistance_fOhm_m2": 0.603, "conductance_per_fOhm_m2": 0.8559, "perfect_crystal's_ballistic_conductance_per_fOhm_m2": 1.77, "percent_of_channels_reflected": 51.6, "program's_estimate_of_the_k_sum's_error_in_the_conductance_percent": 0.7}}, "clean_boundary's_specific_resistance_fOhm_m2": {"r²SCAN": 0.319, "PBEsol": 0.32, "LAK": 0.319}, "added_resistance_fOhm_m2": {"r²SCAN": 0.289, "PBEsol": 0.297, "LAK": 0.285}, "added_as_percent_of_the_clean": {"r²SCAN": 91, "PBEsol": 93, "LAK": 89}, "agreement": "All 3 methods with a value have it raise the resistance, by 89% to 93%.", "in_r²SCAN": {"guest's_neighbours_within_1.25_times_its_shortest_bonds_A": {"Ru": [2.35, 2.51, 2.51, 2.51, 2.76, 2.96, 2.96, 3.03, 3.03], "Cl": [2.7, 2.7]}, "widening_over_the_clean_boundary_A": 0.01, "grains'_slide_from_the_start_A": 0.11, "largest_change_in_a_distance_under_3.5_A_from_the_start_A": 0.2, "guest's_Bader_charge_e": -0.52}, "notes_on_the_results": {"doubts": ["In r²SCAN and PBEsol and LAK this cell or the clean one lacks the second, refined self-consistent run, so their difference is less sure.", "In the transmission's longer slab r²SCAN leaves a force of 0.16 eV/Å on a relaxed atom."]}}], "the_boundary": {"about": "In r²SCAN, for the clean boundary in the periodic bicrystal. A bond joins atoms within 3.24 Å. An atom is disturbed if its neighbours lie, as a root mean square, over a tenth of the shortest bond from their places in either grain.", "lattice_constants_A": [2.704, 2.704, 4.262], "energy_J_m2": 0.772, "excess_volume_A3_per_A2": 0.11, "repeat's_area_A2": 22.2, "the_boundary's_plane_is": "a mirror", "disturbed_atoms_per_nm2": 18.0, "net_bonds_missing_per_nm2": 4.5, "shortest_distances_A": {"bicrystal": {"Ru–Ru": 2.51}, "bulk": {"Ru–Ru": 2.64}}}, "structure_at_4.5_guests_per_nm2": {"guest's_place_among_the_atoms_between_counted_from_0": 13, "repeat_in_the_plane_A": [[2.7041, 0.0, 0.0], [-1.3521, 8.2173, 0.0]], "lower_crystal": {"fills_the_heights_below_A": 4.31, "vectors_A": [[-2.7041, 0.0, 0.0], [1.3521, -8.2173, 0.0], [-1.3521, 2.0022, 1.2147]], "atoms_A": [["Ru", -0.676, 5.33, 6.233], ["Ru", 0.676, 4.892, 8.46]]}, "atoms_between_A": [["Ru", 0.676, 7.086, 4.819], ["Ru", 0.676, 3.313, 5.03], ["Ru", 0.676, 0.867, 6.035], ["Ru", -0.676, 5.318, 6.233], ["Ru", 2.029, 2.892, 7.247], ["Ru", 0.676, 7.325, 7.444], ["Ru", 0.677, 4.88, 8.465], ["Ru", 0.677, 1.109, 8.648], ["Ru", -0.676, 6.906, 9.633], ["Ru", 2.029, 3.121, 9.918], ["Ru", 2.029, 0.708, 10.809], ["Ru", 0.676, 5.031, 11.12], ["Ru", 0.676, 2.635, 12.16], ["Cl", -0.676, 6.722, 12.392], ["Ru", 2.028, 0.879, 13.525], ["Ru", -0.676, 4.507, 13.565], ["Ru", -0.676, 7.067, 14.72], ["Ru", 0.676, 2.609, 14.822], ["Ru", 0.676, 5.015, 15.835], ["Ru", 2.028, 0.564, 16.104], ["Ru", 2.028, 3.011, 17.076], ["Ru", -0.676, 6.771, 17.296], ["Ru", 0.676, 1.016, 18.312], ["Ru", 0.676, 4.781, 18.497], ["Ru", 0.676, 7.227, 19.521], ["Ru", 2.028, 2.79, 19.725], ["Ru", -0.676, 5.222, 20.729], ["Ru", 0.676, 0.781, 20.943], ["Ru", 0.676, 3.216, 21.94], ["Ru", 0.676, 6.988, 22.139]], "upper_crystal": {"fills_the_heights_above_A": 22.655, "vectors_A": [[2.7041, 0.0, 0.0], [-1.3521, 8.2173, 0.0], [1.3521, -2.0022, 1.2147]], "atoms_A": [["Ru", 0.676, 4.788, 18.504], ["Ru", -0.676, 5.226, 20.731]]}}, "run_times": ["r²SCAN relaxation between two leads, in our DFT code (54 atoms): 9 s on one H200.", "r²SCAN relaxation of a bicrystal and its third vector, in our DFT code, 4 runs (88 to 132 atoms): 27 to 139 s each on 32 vCPUs (AMD EPYC).", "r²SCAN relaxation between two leads, in our DFT code, 3 runs (54 to 162 atoms): 71 to 380 s each on 32 vCPUs (AMD EPYC).", "r²SCAN transmission in our DFT code, 4 runs (78 to 234 atoms): 558 to 3,801 s each on 32 vCPUs (Intel Xeon).", "PBEsol transmission in our DFT code, 4 runs (78 to 234 atoms): 310 to 3,929 s each on 32 vCPUs (AMD EPYC, Intel Xeon).", "LAK transmission in our DFT code, in which at least one calculation stopped for want of memory (234 atoms): 1,335 s on 32 vCPUs (Intel Xeon).", "LAK transmission in our DFT code (234 atoms): 298 s on one H100.", "LAK transmission in our DFT code, 3 runs (78 to 156 atoms): 797 to 2,426 s each on 32 vCPUs (AMD EPYC, AMD EPYC 9755, Intel Xeon).", "r²SCAN relaxation of a bicrystal and its third vector, in our DFT code, 2 runs (44 atoms): 54 to 256 s each on 16 vCPUs (Intel Xeon)."]}